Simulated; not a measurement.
{"formula": "MnAu", "space_group": "P4/mmm", "property": "surface energy and work function", "of": {"face": "(1 0 0)", "terminations": ["Mn, with Au at 1.64 Å beneath it as cut", "Au, with Mn at 1.64 Å beneath it as cut"]}, "method": {"name": "r²SCAN on a slab", "program": "dft", "known_error": "In our r²SCAN tests on four faces of Fe and Ni, work functions were 0.25 to 1.0 eV too low, and Fe's mean surface energy matched measurement; other magnets' are untested."}, "notes": ["The slab was started in the crystal's magnetic order, and no other was tried at the face.", "The surface stress is rough: in our test on one face of a metal, it went from 0.8 to 1.9 N/m with the mesh and the thickness.", "The moments are sizes, for each element's outermost atoms, however deep those lie. Each is within a sphere whose radius is about 0.4 of its atom's shortest bond, so a change in that bond at the face changes the value by that alone.", "The cut breaks 39.9 Mn–Au (2.78 Å), 10.0 Au–Au (3.28 Å) and 10.0 Mn–Mn (3.28 Å) bonds per nm², for the two new faces together.", "The slab's two sides differ, so its energy and stress are their means, and any pair of numbers is in the order of the terminations.", "The slab is bare and stoichiometric. A learned potential (PET-OMat) chose its cut and starting positions, from which r²SCAN relaxed it, with its middle held. A reconstruction may have been missed, and no other thickness was tried.", "The values leave out spin–orbit coupling.", "The remaining notes are on the crystal's structure and ground state.", "r²SCAN can give a metal moments that are too large, or that the real one lacks, and can choose the wrong order.", "r²SCAN's large moments on Mn made several metals' volumes over 5% too large in our tests."], "values": {"mean_surface_energy_J_per_m2": 1.5, "work_function_eV": [3.53, 4.66], "mean_tensile_surface_stress_averaged_over_directions_N_per_m": 1.1, "outer_atoms_move_out_from_slab_middle_A": [{"Mn": -0.09}, {"Au": -0.05}], "moment_within_spheres_of_topmost_atoms_μB": [{"Mn": 4.34}, {"Mn": 4.21}], "their_moment_within_spheres_in_the_crystal_μB": [{"Mn": 4.2}, {"Mn": 4.2}]}, "structure": {"cell": {"a": 3.283, "c": 3.052}, "sites": [["Mn", "1a", 0, 0, 0], ["Au", "1d", 0.5, 0.5, 0.5]], "relaxed_in": "r²SCAN", "starting_structure": "a calculated one from the Materials Project", "slab": {"atoms": 16, "thickness_A": 13.1, "surface_cell": {"a": 3.28, "b": 6.1, "gamma": 90.0}}}, "ground_state": {"method": "r²SCAN", "program": "dft", "energy_above_hull_meV_per_atom": 0, "magnetic_order": "antiferromagnetic"}, "notes_on_the_results": {"notes": ["Another cut of this face gives 1.58 J/m².", "The remaining notes are on the crystal's structure and ground state.", "The crystal's relaxation began in space group Pm-3m with 2 atoms in the primitive cell, and didn't keep that symmetry."]}, "run_times": {"this_property": ["The learned potential PET-OMat, first guess at the structure, which DFT may not use (4 atoms): 8 s on 4 vCPUs (AMD EPYC).", "The learned potential PET-OMat, screening and relaxations of candidate slabs, 3 runs (at most 96 atoms): from 28 s (1 face) to 1.7 min (12 faces) on 16 vCPUs, summing to 2.7 min.", "r²SCAN relaxation in a fixed cell (20 atoms, 48 k-points, spin-polarised, cell with vacuum, 4 steps): 40 s on 16 vCPUs (AMD EPYC).", "r²SCAN single point (20 atoms, 108 k-points, spin-polarised, cell with vacuum): 44 s on 16 vCPUs (AMD EPYC).", "r²SCAN single point (4 atoms, 3,024 k-points, spin-polarised): 42 s on 4 vCPUs (Intel Xeon 6975P-C).", "r²SCAN relaxation in a fixed cell, 4 runs (spin-polarised, cell with vacuum): from 19 s (12 atoms, 121 k-points, 4 steps) to 73 s (24 atoms, 66 k-points, 5 steps) on 16 vCPUs (AMD EPYC), summing to 2.7 min.", "r²SCAN single point, 5 runs (spin-polarised): from 24 s (8 atoms, 1,683 k-points) to 79 s (24 atoms, 153 k-points, cell with vacuum) on 16 vCPUs (AMD EPYC), summing to 3.4 min.", "r²SCAN single point, 2 runs (4 atoms, spin-polarised): 18 s (3,179 k-points) and 51 s (3,060 k-points) on 4 vCPUs (AMD EPYC).", "Together these used 2.9 vCPU-hours.", "These runs were for 5 cuts of its faces together."]}}